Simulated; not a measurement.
{"material": "amorphous Al₆₆Si₃₄ oxide", "family": "silicate glasses and oxynitrides", "design": {"base": "Al", "second": "Si", "second_percent": 34, "third": null, "third_percent": 0, "fourth": null, "fourth_percent": 0, "nitrogen": 0}, "nominal_atomic_percent": {"Al": 24.72, "O": 62.55, "Si": 12.73}, "method": "The learned potential PET-MAD-S 1.6 cooled 6 melts of about 98 atoms (starting temperature 3600 to 4100 K) at 80 to 91 K/ps, with its pressure corrected to DFT's, to 45% of their starting temperature, and then to 300 K in a few ps. r²SCAN+rVV10 then relaxed each glass's atoms and volume at 0 K. Springs kept the hot anions from pairing. So fast a quench leaves more disorder than a real glass has, and the composition may really crystallise or unmix. VASP then calculated the cells in r²SCAN+rVV10 at one k-point, without spin. A cell counts as relaxed if no force is over 0.15 eV/Å. A learned potential proposes how the ions follow a strain or a field, and directions in which it slides are pinned. That can leave one cell's modulus a fifth too high. The moduli are Voigt's averages, an upper bound. Neighbours are counted within 1.32 times the cation's usual distance to its three nearest anions, and their means are over the cations. The mean bond length averages each kind of bond's median. The formation energy is from the elements' crystals and molecules, whose runs had their own cutoff and k-meshes, with no correction. The electrons' responses are plain r²SCAN's. The spectrum is of independent electrons on a finer mesh, with the empty bands raised by HSE06's shift. Tauc's line is fitted where α is 30,000 to 200,000 per cm, and no gap is given where it ends well below the cells' lowest transitions. The index is at 633 nm, from ε∞ in a finite field, with that spectrum's dispersion.", "check_against_measurements": {"summary": "Against measurements on dense films and bulk glasses of oxides and oxynitrides, this method's mean error, and its root-mean-square error in a change, were: density 1% low and 5% (45 cases); Young's modulus 18% low and 21% (29 cases); index 1% high and 3% (34 cases); dielectric constant κ 3% low and 37% (76 cases); Tauc gap 13% low and 23% (31 cases, and 1 with no value). Over amorphous materials of all sorts, they were 1% high and 2% for 50 bond lengths, and 1% high and 13% for 53 coordination numbers. No formation energy or thermal conductivity was compared.", "properties": {"density": {"bar": "met", "least_change_taken_as_resolved": "12%"}, "Young's modulus": {"bar": "missed, with an error in a change of 21% (23% among films), against a bar of 11% and 64% for predicting no change", "least_change_taken_as_resolved": "26%"}, "refractive index": {"bar": "missed, with an error in a change of 4.1% among films, against a bar of 3.5% and 19% for predicting no change", "least_change_taken_as_resolved": "7%"}, "dielectric constant κ": {"bar": "missed, with an error in a change of 37% (45% among films), against a bar of 15% and 90% for predicting no change", "least_change_taken_as_resolved": "57%"}, "Tauc gap": {"bar": "missed, with an error in a change of 23%, against a bar of 9% and 39% for predicting no change", "least_change_taken_as_resolved": "26%"}, "mean bond length": {"bar": "missed, with an error in a change of 2.7% among films, against a bar of 2% and 22% for predicting no change", "least_change_taken_as_resolved": "4%"}, "mean coordination number": {"bar": "missed, with an error in a change of 13% (15% among films), against a bar of 10% and 69% for predicting no change", "least_change_taken_as_resolved": "17%"}}}, "density_g_per_cm3": {"mean": 2.886, "standard_error": 0.024, "cells": 6}, "youngs_modulus_gpa": {"mean": 125.773, "standard_error": 2.748, "cells": 6}, "refractive_index": {"mean": 1.62, "standard_error": 0.007, "cells": 4}, "static_dielectric_constant": {"mean": 7.084, "standard_error": 0.179, "cells": 4}, "tauc_gap_ev": {"mean": 5.93, "standard_error": 0.065, "cells": 4}, "mean_coordination": {"mean": 4.321, "standard_error": 0.029, "cells": 6}, "mean_bond_length_angstrom": {"mean": 1.749, "standard_error": 0.004, "cells": 6}, "formation_energy_ev_per_atom": {"mean": -3.093, "standard_error": 0.005, "cells": 6}, "reuss_lower_bound_on_youngs_modulus_gpa": 113.349, "neighbours": {"Al": {"O": {"number": 4.459, "median_distance_angstrom": 1.807}}, "O": {"Al": {"number": 1.764, "median_distance_angstrom": 1.807}, "Si": {"number": 0.824, "median_distance_angstrom": 1.624}}, "Si": {"O": {"number": 4.053, "median_distance_angstrom": 1.624}}}, "spectrum": {"note": "Near and below the gap it includes the defect states that so fast a quench leaves.", "photon_energy_ev": [4.9, 5.4, 5.9, 6.4, 6.9, 7.4, 7.9, 8.4, 8.9], "epsilon_2": [0.0, 0.005, 0.016, 0.048, 0.146, 0.272, 0.423, 0.619, 0.814]}, "notes_on_the_results": {"remarks": ["HSE06's highest filled and lowest empty levels at Γ, which may be a defect's, lie 5.67, 5.71, 5.38, 5.42 eV apart in the cells. It puts the six levels on each side of the gap 1.16 eV further apart, on average, than r²SCAN does.", "Tauc's line is fitted to the cells' mean r²SCAN spectrum of independent electrons, raised by that much, where α is 30,000 to 200,000 cm⁻¹. α first reaches 10,000 cm⁻¹ at 6.45 eV and 100,000 cm⁻¹ at 8.00 eV.", "The cells' own indices are 1.610, 1.627, 1.635, 1.606, and those cells' mean density is 2.905 g/cm³."]}, "run_times": ["melt and quench on the learned potential PET-MAD-S 1.6 (with VASP's single points, to correct its pressure), 4 runs (96 to 104 atoms): 2,760 to 6,846 s each on 4 vCPUs (AMD EPYC, Intel Xeon).", "r²SCAN+rVV10 relaxation in VASP, 6 runs (96 to 104 atoms): 166 to 361 s each on 16 vCPUs (AMD EPYC, Intel Xeon).", "r²SCAN response to a field in VASP, 4 runs (96 to 104 atoms): 445 to 1,262 s each on 16 vCPUs (AMD EPYC, Intel Xeon).", "r²SCAN+rVV10 force constants in VASP, 4 runs (96 to 104 atoms): 507 to 585 s each on 16 vCPUs (AMD EPYC).", "r²SCAN+rVV10 elastic constants in VASP, 6 runs (96 to 104 atoms): 587 to 1,052 s each on 16 vCPUs (AMD EPYC, Intel Xeon).", "HSE06 levels in VASP, 4 runs (96 to 104 atoms): 91 to 320 s each on 16 vCPUs (AMD EPYC, Intel Xeon).", "r²SCAN optical spectrum in VASP, 4 runs (96 to 104 atoms): 332 to 677 s each on 16 vCPUs (AMD EPYC).", "melt and quench on the learned potential PET-MAD-S 1.6, 2 runs (96 atoms): 2,805 to 2,963 s each on 4 vCPUs (Intel Xeon)."]}